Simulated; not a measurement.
{"formula": "C16H36I8N4O4Pb3", "space_group": "P-1", "property": "Bader charges", "method": {"name": "r²SCAN+rVV10, with Bader's analysis of the density", "program": "our DFT code", "known_error": "In our tests on over 100 crystals, our DFT code's and VASP's mean charges of an element differed by 0.01 e in the median, and by about 0.3 e at most, in perchlorates, where our DFT code's match a calculation with all the electrons."}, "notes": ["Sites are numbered by element in the order of the structure's list, and are given only where an element's atoms differ by 0.05 e or more.", "A Bader charge is not an oxidation state: in a salt it's usually smaller, and in an alloy it also counts how the atoms share the space.", "Our own script averages the atoms' charges, and gives any maximum of the density on a bond between two like atoms of a non-metal or metalloid to those atoms.", "The values leave out spin–orbit coupling.", "The remaining notes are on the crystal's structure and ground state.", "The gap in r²SCAN+rVV10 is typically 20 to 30% too narrow, by our tests.", "With spin–orbit coupling a gap in r²SCAN+rVV10 is usually too narrow, so it needn't be nearer the real one than the gap without."], "caution": "The crystal's structure or ground state is in some doubt; see the notes after the results.", "structure": {"cell": {"a": 9.1, "b": 10.083, "c": 12.058, "alpha": 66.56, "beta": 76.84, "gamma": 88.65}, "sites": [["N", "2i", 0.3449, 0.8477, 0.583], ["N", "2i", 0.4572, 0.2928, 0.0483], ["H", "2i", -0.0164, 0.6933, 0.706], ["H", "2i", 0.1471, 0.8804, 0.5166], ["H", "2i", 0.1397, 0.9244, 0.6478], ["H", "2i", 0.1311, 0.6645, 0.7859], ["H", "2i", 0.2288, 0.3308, 0.0911], ["H", "2i", 0.3523, 0.4193, 0.1402], ["H", "2i", 0.3493, 0.4827, 0.9797], ["H", "2i", 0.3553, 0.5048, 0.5945], ["H", "2i", 0.3477, 0.5575, 0.7203], ["H", "2i", 0.3514, 0.0731, 0.519], ["H", "2i", 0.3703, 0.7618, 0.4472], ["H", "2i", 0.3788, 0.8399, 0.895], ["H", "2i", 0.378, 0.8184, 0.669], ["H", "2i", 0.4148, 0.0078, 0.4008], ["H", "2i", 0.4458, 0.8206, 0.0594], ["H", "2i", 0.363, 0.218, 0.9398], ["H", "2i", 0.4898, 0.6417, 0.1453], ["H", "2i", 0.4803, 0.2701, 0.4738], ["Pb", "1a", 0, 0, 0], ["Pb", "2i", 0.0147, 0.3402, 0.6818], ["C", "2i", 0.106, 0.6959, 0.6944], ["C", "2i", 0.176, 0.8465, 0.6067], ["C", "2i", 0.3198, 0.5875, 0.6299], ["C", "2i", 0.3403, 0.3873, 0.0664], ["C", "2i", 0.3977, 0.7324, 0.5373], ["C", "2i", 0.4189, 0.9935, 0.4946], ["C", "2i", 0.4587, 0.7672, 0.8709], ["C", "2i", 0.5278, 0.7398, 0.0602], ["O", "2i", 0.1598, 0.5921, 0.6444], ["O", "2i", 0.4665, 0.7444, 0.7753], ["I", "2i", 0.0509, 0.6687, 0.0479], ["I", "2i", 0.1877, 0.957, 0.2166], ["I", "2i", 0.231, 0.4385, 0.3976], ["I", "2i", 0.2812, 0.1228, 0.7577]], "relaxed_in": "r²SCAN+rVV10", "starting_structure": "a measured one from the Crystallography Open Database"}, "values": {"mean_charges_e": {"N": -1.21, "H": 0.09, "Pb": 1.04, "C": 0.48, "O": -1.2, "I": -0.57}, "charges_of_unlike_sites_e": {"N1": -1.1, "N2": -1.33, "H1": 0.08, "H2": 0.06, "H3": 0.09, "H4": 0.05, "H5": 0.05, "H6": 0.08, "H7": 0.04, "H8": 0.07, "H9": 0.06, "H10": 0.08, "H11": 0.07, "H12": 0.09, "H13": 0.54, "H14": 0.08, "H15": 0.06, "H16": 0.05, "H17": 0.04, "H18": 0.08, "Pb1": 1.0, "Pb2": 1.06, "C1": 0.47, "C2": 0.25, "C3": 0.48, "C4": 0.32, "C5": 0.25, "C6": 0.27, "C7": 1.5, "C8": 0.33, "O1": -1.13, "O2": -1.27}, "mean_basin_volumes_Å3": {"N": 9.8, "H": 6.4, "Pb": 27.0, "C": 8.1, "O": 15.4, "I": 52.4}}, "ground_state": {"method": "r²SCAN+rVV10", "program": "our DFT code", "energy_above_hull_meV_per_atom": 136, "magnetic_order": "none"}, "notes_on_the_results": {"notes": ["The basins leave out 2% of the cell, where the density is under 0.001 electrons per bohr³.", "The remaining notes are on the crystal's structure and ground state.", "The ground state's band edges weren't searched for again with spin–orbit coupling, so its gap with that may be too wide."]}, "run_times": {"this_property": ["Our DFT code, r²SCAN+rVV10 single point with Bader charges (71 atoms, 48 k-points): 76 s on 16 vCPUs (AMD EPYC)."]}}